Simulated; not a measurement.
{"material": "amorphous Y₂Zr₂O₇ on GaN", "family": "amorphous insulators on GaN and silicon carbide", "design": {"channel": "GaN", "host": "Y", "guest": "Zr", "share": 0.5, "nitrogen": 0}, "what": "one periodic stack of amorphous Y₂Zr₂O₇ and GaN(0001), with two interfaces", "formula": "Ga120Y18Zr18H18N120O72", "method": "Quenched from the melt with the learned potential PET-MAD, and partly relaxed in r²SCAN with the channel's inner planes held. The barriers use this stack's line-up, HSE06 edges for the channel, and dielectric-dependent PBE0 edges for the vibrating glass. The channel is two mirrored halves, whose backs are capped with hydrogen and face each other across a gap.", "check_against_measurements": {"summary": "Barriers for holes were compared with 18 photoemission values from three groups, mostly of simple oxides on GaN. A change of insulator within one group's values was 0.63 eV off, against 1.03 eV for predicting no change, but among the metal oxides alone it was hardly better than predicting no change. Barriers for electrons failed the same check (1.6 eV off, no better than no change), and oxynitrides, the interface's own dipole and the other properties are unchecked.", "properties": {"barrier for holes": {"bar": "missed, with an error in a change of 0.63 eV, where 0.5 was allowed and predicting no change gives 1.03", "least_change_taken_as_resolved": "0.65 eV"}}, "failed": {"barrier for electrons": "an error in a change of 1.63 eV, against a bar of 0.50 and 1.60 for predicting no change"}}, "known_limit": "Against 12 measured cases on GaN and SiC, ten of this method's conduction edges were within about 0.8 eV, as often high as low. MgO's was about 3 eV too low, and that of an oxide of Al and Ti 1.5 eV too high. So a change in the barrier for electrons between insulators was no better than predicting none.", "caveats": ["By our own rule, a cell is partly crystallised if its cations' strongest Bragg peak is over half a perfect crystal's. Glassy ones have 0.15 to 0.4 of it, and some lie between.", "The hybrid's gaps of these glasses can miss those of real films by about 2 eV either way. Silica's is 9.9 eV against a measured 8.9 (Afanas'ev and Stesmans, 2000), and MgO's barriers on GaN are 2.3 eV for holes and 0.1 for electrons, against a measured 1.2 and 2.8 (Supardan and colleagues, 2019)."], "against_photoemission": "This very pair wasn't compared. In the check's ZrO₂ on GaN, the insulator's conduction edge over the channel's valence edge is 0.32 eV below one group's measured value, and the barrier for holes is 0.75 eV above one group's measured value. This design may miss by another amount.", "quench_ps": 13.8, "partly_crystallised": false, "strongest_bragg_peak_of_the_cations": 0.263, "barriers_ev": {"electrons": 1.121, "holes": 1.452}, "r2scan_gap_at_one_k_point_ev": 1.925, "largest_force_left_ev_angstrom": 0.292, "structure_from_learned_potential": {"lattice_angstrom": [[9.567, 5.524, 0.0], [-9.567, 5.524, 0.0], [0.0, 0.0, 45.222]], "sites_fractional": [["Ga", 0.0009, 0.5003, 0.6199], ["Ga", 0.1693, 0.8421, 0.6217], ["Ga", 0.9991, 0.0021, 0.6203], ["Ga", 0.1595, 0.3316, 0.62], ["Ga", 0.3282, 0.6639, 0.622], ["Ga", 0.3359, 0.172, 0.6203], ["Ga", 0.4985, 0.5006, 0.62], ["Ga", 0.6679, 0.8353, 0.6224], ["Ga", 0.501, 0.0083, 0.6234], ["Ga", 0.6718, 0.337, 0.6202], ["Ga", 0.8343, 0.6705, 0.6228], ["Ga", 0.8319, 0.1669, 0.6188], ["N", 0.1659, 0.6711, 0.6072], ["N", 0.336, 0.0047, 0.6068], ["N", 0.1674, 0.1672, 0.6063], ["N", 0.331, 0.5001, 0.6062], ["N", 0.4994, 0.8368, 0.6092], ["N", 0.5041, 0.3363, 0.6064], ["N", 0.6677, 0.6695, 0.6075], ["N", 0.8314, 0.9996, 0.6061], ["N", 0.6651, 0.1676, 0.6061], ["N", 0.835, 0.5052, 0.6069], ["N", 0.9989, 0.8349, 0.6068], ["N", 0.9953, 0.334, 0.6049], ["Ga", 0.1669, 0.6676, 0.5636], ["Ga", 0.334, 0.0004, 0.5635], ["Ga", 0.1668, 0.1666, 0.5632], ["Ga", 0.333, 0.5002, 0.5633], ["Ga", 0.5001, 0.8341, 0.5645], ["Ga", 0.5006, 0.3336, 0.5631], ["Ga", 0.6674, 0.6675, 0.5638], ["Ga", 0.8329, 0.9994, 0.5631], ["Ga", 0.6658, 0.1662, 0.5631], ["Ga", 0.8336, 0.5011, 0.5634], ["Ga", 0.9997, 0.8331, 0.5636], ["Ga", 0.9995, 0.3335, 0.5624], ["N", 0.0, 0.5, 0.5489], ["N", 0.1667, 0.8333, 0.5489], ["N", 0.0, 0.0, 0.5489], ["N", 0.1667, 0.3333, 0.5489], ["N", 0.3333, 0.6667, 0.5489], ["N", 0.3333, 0.1667, 0.5489], ["N", 0.5, 0.5, 0.5489], ["N", 0.6667, 0.8333, 0.5489], ["N", 0.5, 0.0, 0.5489], ["N", 0.6667, 0.3333, 0.5489], ["N", 0.8333, 0.6667, 0.5489], ["N", 0.8333, 0.1667, 0.5489], ["Ga", 0.0, 0.5, 0.5056], ["Ga", 0.1667, 0.8333, 0.5056], ["Ga", 0.0, 0.0, 0.5056], ["Ga", 0.1667, 0.3333, 0.5056], ["Ga", 0.3333, 0.6667, 0.5056], ["Ga", 0.3333, 0.1667, 0.5056], ["Ga", 0.5, 0.5, 0.5056], ["Ga", 0.6667, 0.8333, 0.5056], ["Ga", 0.5, 0.0, 0.5056], ["Ga", 0.6667, 0.3333, 0.5056], ["Ga", 0.8333, 0.6667, 0.5056], ["Ga", 0.8333, 0.1667, 0.5056], ["N", 0.1667, 0.6667, 0.4914], ["N", 0.3333, 1.0, 0.4914], ["N", 0.1667, 0.1667, 0.4914], ["N", 0.3333, 0.5, 0.4914], ["N", 0.5, 0.8333, 0.4914], ["N", 0.5, 0.3333, 0.4914], ["N", 0.6667, 0.6667, 0.4914], ["N", 0.8333, 1.0, 0.4914], ["N", 0.6667, 0.1667, 0.4914], ["N", 0.8333, 0.5, 0.4914], ["N", 0.0, 0.8333, 0.4914], ["N", 1.0, 0.3333, 0.4914], ["Ga", 0.1667, 0.6667, 0.4481], ["Ga", 0.3333, 1.0, 0.4481], ["Ga", 0.1667, 0.1667, 0.4481], ["Ga", 0.3333, 0.5, 0.4481], ["Ga", 0.5, 0.8333, 0.4481], ["Ga", 0.5, 0.3333, 0.4481], ["Ga", 0.6667, 0.6667, 0.4481], ["Ga", 0.8333, 1.0, 0.4481], ["Ga", 0.6667, 0.1667, 0.4481], ["Ga", 0.8333, 0.5, 0.4481], ["Ga", 0.0, 0.8333, 0.4481], ["Ga", 1.0, 0.3333, 0.4481], ["N", 0.0, 0.5, 0.434], ["N", 0.1667, 0.8333, 0.434], ["N", 0.0, 0.0, 0.434], ["N", 0.1667, 0.3333, 0.434], ["N", 0.3333, 0.6667, 0.434], ["N", 0.3333, 0.1667, 0.434], ["N", 0.5, 0.5, 0.434], ["N", 0.6667, 0.8333, 0.434], ["N", 0.5, 0.0, 0.434], ["N", 0.6667, 0.3333, 0.434], ["N", 0.8333, 0.6667, 0.434], ["N", 0.8333, 0.1667, 0.434], ["Ga", 0.0, 0.5, 0.3907], ["Ga", 0.1667, 0.8333, 0.3907], ["Ga", 0.0, 0.0, 0.3907], ["Ga", 0.1667, 0.3333, 0.3907], ["Ga", 0.3333, 0.6667, 0.3907], ["Ga", 0.3333, 0.1667, 0.3907], ["Ga", 0.5, 0.5, 0.3907], ["Ga", 0.6667, 0.8333, 0.3907], ["Ga", 0.5, 0.0, 0.3907], ["Ga", 0.6667, 0.3333, 0.3907], ["Ga", 0.8333, 0.6667, 0.3907], ["Ga", 0.8333, 0.1667, 0.3907], ["N", 0.1667, 0.6667, 0.3766], ["N", 0.3333, 1.0, 0.3766], ["N", 0.1667, 0.1667, 0.3766], ["N", 0.3333, 0.5, 0.3766], ["N", 0.5, 0.8333, 0.3766], ["N", 0.5, 0.3333, 0.3766], ["N", 0.6667, 0.6667, 0.3766], ["N", 0.8333, 1.0, 0.3766], ["N", 0.6667, 0.1667, 0.3766], ["N", 0.8333, 0.5, 0.3766], ["N", 0.0, 0.8333, 0.3766], ["N", 1.0, 0.3333, 0.3766], ["H", 0.3333, 1.0, 0.354], ["H", 0.1667, 0.1667, 0.354], ["H", 0.3333, 0.5, 0.354], ["H", 0.5, 0.8333, 0.354], ["H", 0.6667, 0.6667, 0.354], ["H", 0.6667, 0.1667, 0.354], ["H", 0.8333, 0.5, 0.354], ["H", 0.0, 0.8333, 0.354], ["H", 1.0, 0.3333, 0.354], ["Ga", 0.9996, 0.4983, 1.0], ["Ga", 0.1691, 0.8327, 0.0005], ["Ga", 0.9995, 0.9933, 0.9999], ["Ga", 0.1684, 0.3303, 0.0001], ["Ga", 0.3323, 0.6681, 0.0016], ["Ga", 0.3382, 0.1618, 0.9998], ["Ga", 0.4976, 0.499, 0.9995], ["Ga", 0.6669, 0.8318, 0.9956], ["Ga", 0.5048, 0.998, 0.9997], ["Ga", 0.6708, 0.3332, 0.9992], ["Ga", 0.8322, 0.6636, 0.9972], ["Ga", 0.8367, 0.1641, 0.0092], ["N", 0.1654, 0.6651, 0.0151], ["N", 0.3384, 0.9975, 0.0148], ["N", 0.1687, 0.1629, 0.0134], ["N", 0.3317, 0.4981, 0.0144], ["N", 0.5042, 0.8327, 0.0136], ["N", 0.5021, 0.3323, 0.0132], ["N", 0.6663, 0.6661, 0.0126], ["N", 0.8337, 0.9953, 0.0144], ["N", 0.6694, 0.1664, 0.0146], ["N", 0.8326, 0.4994, 0.014], ["N", 0.9988, 0.8276, 0.0138], ["N", 0.0037, 0.3318, 0.0149], ["Ga", 0.1666, 0.6669, 0.0576], ["Ga", 0.3337, 0.9995, 0.0575], ["Ga", 0.1671, 0.166, 0.0569], ["Ga", 0.3337, 0.5, 0.0574], ["Ga", 0.5015, 0.8334, 0.0568], ["Ga", 0.5002, 0.3335, 0.0568], ["Ga", 0.6671, 0.6669, 0.0561], ["Ga", 0.8329, 0.9963, 0.0581], ["Ga", 0.6648, 0.1669, 0.0584], ["Ga", 0.8332, 0.5008, 0.0569], ["Ga", 0.9994, 0.8315, 0.0569], ["Ga", 0.0027, 0.3356, 0.0585], ["N", 0.0, 0.5, 0.0716], ["N", 0.1667, 0.8333, 0.0716], ["N", 0.0, 0.0, 0.0716], ["N", 0.1667, 0.3333, 0.0716], ["N", 0.3333, 0.6667, 0.0716], ["N", 0.3333, 0.1667, 0.0716], ["N", 0.5, 0.5, 0.0716], ["N", 0.6667, 0.8333, 0.0716], ["N", 0.5, 0.0, 0.0716], ["N", 0.6667, 0.3333, 0.0716], ["N", 0.8333, 0.6667, 0.0716], ["N", 0.8333, 0.1667, 0.0716], ["Ga", 0.0, 0.5, 0.1149], ["Ga", 0.1667, 0.8333, 0.1149], ["Ga", 0.0, 0.0, 0.1149], ["Ga", 0.1667, 0.3333, 0.1149], ["Ga", 0.3333, 0.6667, 0.1149], ["Ga", 0.3333, 0.1667, 0.1149], ["Ga", 0.5, 0.5, 0.1149], ["Ga", 0.6667, 0.8333, 0.1149], ["Ga", 0.5, 0.0, 0.1149], ["Ga", 0.6667, 0.3333, 0.1149], ["Ga", 0.8333, 0.6667, 0.1149], ["Ga", 0.8333, 0.1667, 0.1149], ["N", 0.1667, 0.6667, 0.129], ["N", 0.3333, 1.0, 0.129], ["N", 0.1667, 0.1667, 0.129], ["N", 0.3333, 0.5, 0.129], ["N", 0.5, 0.8333, 0.129], ["N", 0.5, 0.3333, 0.129], ["N", 0.6667, 0.6667, 0.129], ["N", 0.8333, 1.0, 0.129], ["N", 0.6667, 0.1667, 0.129], ["N", 0.8333, 0.5, 0.129], ["N", 0.0, 0.8333, 0.129], ["N", 1.0, 0.3333, 0.129], ["Ga", 0.1667, 0.6667, 0.1723], ["Ga", 0.3333, 1.0, 0.1723], ["Ga", 0.1667, 0.1667, 0.1723], ["Ga", 0.3333, 0.5, 0.1723], ["Ga", 0.5, 0.8333, 0.1723], ["Ga", 0.5, 0.3333, 0.1723], ["Ga", 0.6667, 0.6667, 0.1723], ["Ga", 0.8333, 1.0, 0.1723], ["Ga", 0.6667, 0.1667, 0.1723], ["Ga", 0.8333, 0.5, 0.1723], ["Ga", 0.0, 0.8333, 0.1723], ["Ga", 1.0, 0.3333, 0.1723], ["N", 0.0, 0.5, 0.1864], ["N", 0.1667, 0.8333, 0.1864], ["N", 0.0, 0.0, 0.1864], ["N", 0.1667, 0.3333, 0.1864], ["N", 0.3333, 0.6667, 0.1864], ["N", 0.3333, 0.1667, 0.1864], ["N", 0.5, 0.5, 0.1864], ["N", 0.6667, 0.8333, 0.1864], ["N", 0.5, 0.0, 0.1864], ["N", 0.6667, 0.3333, 0.1864], ["N", 0.8333, 0.6667, 0.1864], ["N", 0.8333, 0.1667, 0.1864], ["Ga", 0.0, 0.5, 0.2297], ["Ga", 0.1667, 0.8333, 0.2297], ["Ga", 0.0, 0.0, 0.2297], ["Ga", 0.1667, 0.3333, 0.2297], ["Ga", 0.3333, 0.6667, 0.2297], ["Ga", 0.3333, 0.1667, 0.2297], ["Ga", 0.5, 0.5, 0.2297], ["Ga", 0.6667, 0.8333, 0.2297], ["Ga", 0.5, 0.0, 0.2297], ["Ga", 0.6667, 0.3333, 0.2297], ["Ga", 0.8333, 0.6667, 0.2297], ["Ga", 0.8333, 0.1667, 0.2297], ["N", 0.1667, 0.6667, 0.2439], ["N", 0.3333, 1.0, 0.2439], ["N", 0.1667, 0.1667, 0.2439], ["N", 0.3333, 0.5, 0.2439], ["N", 0.5, 0.8333, 0.2439], ["N", 0.5, 0.3333, 0.2439], ["N", 0.6667, 0.6667, 0.2439], ["N", 0.8333, 1.0, 0.2439], ["N", 0.6667, 0.1667, 0.2439], ["N", 0.8333, 0.5, 0.2439], ["N", 0.0, 0.8333, 0.2439], ["N", 1.0, 0.3333, 0.2439], ["H", 0.3333, 1.0, 0.2664], ["H", 0.1667, 0.1667, 0.2664], ["H", 0.3333, 0.5, 0.2664], ["H", 0.5, 0.8333, 0.2664], ["H", 0.6667, 0.6667, 0.2664], ["H", 0.6667, 0.1667, 0.2664], ["H", 0.8333, 0.5, 0.2664], ["H", 0.0, 0.8333, 0.2664], ["H", 1.0, 0.3333, 0.2664], ["O", 0.6804, 0.235, 0.718], ["O", 0.9862, 0.7721, 0.901], ["O", 0.9645, 0.9952, 0.7204], ["Zr", 0.8564, 0.3259, 0.6865], ["O", 0.5094, 0.8259, 0.8471], ["O", 0.3637, 0.0801, 0.7194], ["O", 0.591, 0.4083, 0.7121], ["O", 0.998, 0.9837, 0.9596], ["O", 0.1302, 0.3227, 0.6589], ["O", 0.3591, 0.0547, 0.7874], ["Zr", 0.5149, 0.2472, 0.8014], ["Y", 0.5388, 0.7571, 0.7511], ["O", 0.8138, 0.8248, 0.7974], ["O", 0.1349, 0.6107, 0.8528], ["Zr", 0.6816, 0.6113, 0.7909], ["O", 0.1107, 0.8173, 0.7823], ["Y", 0.4462, 0.9289, 0.8157], ["Y", 0.1653, 0.0507, 0.6909], ["O", 0.503, 0.0282, 0.6654], ["O", 0.4685, 0.6391, 0.7108], ["O", 0.1655, 0.8644, 0.662], ["O", 0.354, 0.1849, 0.6617], ["Y", 0.0924, 0.2211, 0.7498], ["O", 0.5398, 0.116, 0.9033], ["Zr", 0.8466, 0.022, 0.6881], ["Zr", 0.9283, 0.1, 0.8665], ["O", 0.564, 0.4111, 0.7754], ["O", 0.513, 0.6524, 0.7944], ["O", 0.8201, 0.6549, 0.9561], ["Zr", 0.3128, 0.5159, 0.9378], ["O", 0.9959, 0.4828, 0.9609], ["O", 0.1001, 0.8396, 0.7228], ["Y", 0.9392, 0.8435, 0.7542], ["O", 0.4821, 0.3426, 0.8948], ["O", 0.9066, 0.1832, 0.7752], ["Zr", 0.1497, 0.9804, 0.8102], ["O", 0.2563, 0.3992, 0.7752], ["O", 0.4523, 0.3122, 0.8378], ["Zr", 0.6942, 0.8628, 0.8276], ["O", 0.8369, 0.6697, 0.6648], ["Y", 0.8301, 0.8303, 0.9266], ["O", 0.3351, 0.1337, 0.9593], ["Zr", 0.4504, 0.1692, 0.8703], ["O", 0.0154, 0.0338, 0.9006], ["Zr", 0.0526, 0.6336, 0.8102], ["O", 0.792, 0.8815, 0.8664], ["Y", 0.4767, 0.8303, 0.686], ["O", 0.894, 0.4978, 0.7174], ["O", 0.7882, 0.0672, 0.833], ["Zr", 0.3595, 0.9779, 0.9341], ["O", 0.689, 0.3232, 0.6616], ["O", 0.6892, 0.2646, 0.7782], ["Y", 0.167, 0.143, 0.9365], ["O", 0.4764, 0.4922, 0.9583], ["O", 0.6853, 0.6124, 0.8964], ["Zr", 0.9947, 0.426, 0.876], ["O", 0.3269, 0.6654, 0.9609], ["O", 0.275, 0.0664, 0.9023], ["O", 0.8202, 0.1574, 0.6601], ["O", 0.5712, 0.158, 0.8349], ["Y", 0.8448, 0.619, 0.8661], ["Y", 0.7179, 0.1888, 0.9307], ["Y", 0.865, 0.2776, 0.8113], ["O", 0.3454, 0.5132, 0.8456], ["O", 0.1898, 0.8386, 0.9599], ["O", 0.3196, 0.6538, 0.6627], ["O", 0.6636, 0.596, 0.8371], ["O", 0.1553, 0.5139, 0.9072], ["O", 0.0775, 0.0551, 0.8441], ["O", 0.8791, 0.2095, 0.8977], ["Y", 0.0638, 0.6484, 0.9308], ["O", 0.1801, 0.3278, 0.9583], ["Y", 0.3034, 0.4441, 0.685], ["O", 0.6768, 0.3229, 0.9584], ["Y", 0.6358, 0.469, 0.9333], ["O", 0.8497, 0.5804, 0.7804], ["O", 0.6758, 0.8421, 0.6648], ["Y", 0.7269, 0.1071, 0.7495], ["O", 0.6967, 0.8566, 0.9563], ["Zr", 0.2822, 0.5317, 0.8045], ["O", 0.8694, 0.4768, 0.9005], ["O", 0.0646, 0.4705, 0.7969], ["Y", 0.0193, 0.6789, 0.6848], ["Y", 0.3309, 0.687, 0.8759], ["O", 0.0179, 0.2968, 0.8476], ["O", 0.6006, 0.9382, 0.7852], ["Zr", 0.2784, 0.9181, 0.7464], ["Zr", 0.1095, 0.9366, 0.8759], ["O", 0.0285, 0.7904, 0.8386], ["O", 0.9113, 0.2112, 0.7141], ["O", 0.6758, 0.932, 0.7191], ["O", 0.9908, 0.4924, 0.6614], ["O", 0.3846, 0.8312, 0.7337], ["O", 0.4931, 0.4943, 0.6606], ["O", 0.2251, 0.2556, 0.7123], ["O", 0.5305, 0.0184, 0.9588], ["O", 0.8806, 0.4667, 0.8389], ["Zr", 0.5141, 0.2104, 0.6876], ["Zr", 0.5009, 0.4986, 0.8671], ["O", 0.2924, 0.9987, 0.8467], ["O", 0.2813, 0.8148, 0.9063], ["O", 0.7118, 0.6825, 0.7445], ["O", 0.4287, 0.5812, 0.9008], ["Zr", 0.7236, 0.4185, 0.7437], ["Y", 0.6482, 0.6204, 0.6924], ["O", 0.277, 0.7225, 0.8011], ["O", 0.0988, 0.0521, 0.776], ["O", 0.9863, 0.0058, 0.6612]]}, "structure_after_r2scan": {"lattice_angstrom": [[9.567, 5.524, 0.0], [-9.567, 5.524, 0.0], [0.0, 0.0, 45.222]], "sites_fractional": [["Ga", 0.9979, 0.4981, 0.6199], ["Ga", 0.1657, 0.8396, 0.6216], ["Ga", 0.9962, 0.0009, 0.6206], ["Ga", 0.1581, 0.3307, 0.6197], ["Ga", 0.3241, 0.6601, 0.6209], ["Ga", 0.3315, 0.1693, 0.6206], ["Ga", 0.4952, 0.4982, 0.6196], ["Ga", 0.6649, 0.8332, 0.6217], ["Ga", 0.4983, 0.0071, 0.6223], ["Ga", 0.6683, 0.3345, 0.6199], ["Ga", 0.8324, 0.6685, 0.6229], ["Ga", 0.8296, 0.1655, 0.6185], ["N", 0.1619, 0.669, 0.6069], ["N", 0.3323, 0.0028, 0.6067], ["N", 0.1643, 0.1653, 0.6062], ["N", 0.3289, 0.4978, 0.6055], ["N", 0.4964, 0.8349, 0.6087], ["N", 0.5004, 0.3331, 0.6064], ["N", 0.6656, 0.6673, 0.6074], ["N", 0.8291, 0.9983, 0.606], ["N", 0.6633, 0.1665, 0.6057], ["N", 0.8322, 0.503, 0.6069], ["N", 0.9962, 0.8339, 0.6069], ["N", 0.9933, 0.3326, 0.6048], ["Ga", 0.1661, 0.6673, 0.5635], ["Ga", 0.3333, 0.0002, 0.5635], ["Ga", 0.1665, 0.1664, 0.5632], ["Ga", 0.3327, 0.4998, 0.5629], ["Ga", 0.4997, 0.834, 0.5643], ["Ga", 0.5, 0.3331, 0.5632], ["Ga", 0.6673, 0.6671, 0.5638], ["Ga", 0.8329, 0.9994, 0.563], ["Ga", 0.6657, 0.1663, 0.5629], ["Ga", 0.8333, 0.501, 0.5635], ["Ga", 0.9993, 0.8331, 0.5637], ["Ga", 0.9994, 0.3336, 0.5624], ["N", 0.0, 0.5, 0.5489], ["N", 0.1667, 0.8333, 0.5489], ["N", 0.0, 0.0, 0.5489], ["N", 0.1667, 0.3333, 0.5489], ["N", 0.3333, 0.6667, 0.5489], ["N", 0.3333, 0.1667, 0.5489], ["N", 0.5, 0.5, 0.5489], ["N", 0.6667, 0.8333, 0.5489], ["N", 0.5, 0.0, 0.5489], ["N", 0.6667, 0.3333, 0.5489], ["N", 0.8333, 0.6667, 0.5489], ["N", 0.8333, 0.1667, 0.5489], ["Ga", 0.0, 0.5, 0.5056], ["Ga", 0.1667, 0.8333, 0.5056], ["Ga", 0.0, 0.0, 0.5056], ["Ga", 0.1667, 0.3333, 0.5056], ["Ga", 0.3333, 0.6667, 0.5056], ["Ga", 0.3333, 0.1667, 0.5056], ["Ga", 0.5, 0.5, 0.5056], ["Ga", 0.6667, 0.8333, 0.5056], ["Ga", 0.5, 0.0, 0.5056], ["Ga", 0.6667, 0.3333, 0.5056], ["Ga", 0.8333, 0.6667, 0.5056], ["Ga", 0.8333, 0.1667, 0.5056], ["N", 0.1667, 0.6667, 0.4914], ["N", 0.3333, 1.0, 0.4914], ["N", 0.1667, 0.1667, 0.4914], ["N", 0.3333, 0.5, 0.4914], ["N", 0.5, 0.8333, 0.4914], ["N", 0.5, 0.3333, 0.4914], ["N", 0.6667, 0.6667, 0.4914], ["N", 0.8333, 1.0, 0.4914], ["N", 0.6667, 0.1667, 0.4914], ["N", 0.8333, 0.5, 0.4914], ["N", 0.0, 0.8333, 0.4914], ["N", 1.0, 0.3333, 0.4914], ["Ga", 0.1667, 0.6667, 0.4481], ["Ga", 0.3333, 1.0, 0.4481], ["Ga", 0.1667, 0.1667, 0.4481], ["Ga", 0.3333, 0.5, 0.4481], ["Ga", 0.5, 0.8333, 0.4481], ["Ga", 0.5, 0.3333, 0.4481], ["Ga", 0.6667, 0.6667, 0.4481], ["Ga", 0.8333, 1.0, 0.4481], ["Ga", 0.6667, 0.1667, 0.4481], ["Ga", 0.8333, 0.5, 0.4481], ["Ga", 0.0, 0.8333, 0.4481], ["Ga", 1.0, 0.3333, 0.4481], ["N", 0.0, 0.5, 0.434], ["N", 0.1667, 0.8333, 0.434], ["N", 0.0, 0.0, 0.434], ["N", 0.1667, 0.3333, 0.434], ["N", 0.3333, 0.6667, 0.434], ["N", 0.3333, 0.1667, 0.434], ["N", 0.5, 0.5, 0.434], ["N", 0.6667, 0.8333, 0.434], ["N", 0.5, 0.0, 0.434], ["N", 0.6667, 0.3333, 0.434], ["N", 0.8333, 0.6667, 0.434], ["N", 0.8333, 0.1667, 0.434], ["Ga", 0.0, 0.5, 0.3907], ["Ga", 0.1667, 0.8333, 0.3907], ["Ga", 0.0, 0.0, 0.3907], ["Ga", 0.1667, 0.3333, 0.3907], ["Ga", 0.3333, 0.6667, 0.3907], ["Ga", 0.3333, 0.1667, 0.3907], ["Ga", 0.5, 0.5, 0.3907], ["Ga", 0.6667, 0.8333, 0.3907], ["Ga", 0.5, 0.0, 0.3907], ["Ga", 0.6667, 0.3333, 0.3907], ["Ga", 0.8333, 0.6667, 0.3907], ["Ga", 0.8333, 0.1667, 0.3907], ["N", 0.1667, 0.6667, 0.3766], ["N", 0.3333, 1.0, 0.3766], ["N", 0.1667, 0.1667, 0.3766], ["N", 0.3333, 0.5, 0.3766], ["N", 0.5, 0.8333, 0.3766], ["N", 0.5, 0.3333, 0.3766], ["N", 0.6667, 0.6667, 0.3766], ["N", 0.8333, 1.0, 0.3766], ["N", 0.6667, 0.1667, 0.3766], ["N", 0.8333, 0.5, 0.3766], ["N", 0.0, 0.8333, 0.3766], ["N", 1.0, 0.3333, 0.3766], ["H", 0.3333, 1.0, 0.354], ["H", 0.1667, 0.1667, 0.354], ["H", 0.3333, 0.5, 0.354], ["H", 0.5, 0.8333, 0.354], ["H", 0.6667, 0.6667, 0.354], ["H", 0.6667, 0.1667, 0.354], ["H", 0.8333, 0.5, 0.354], ["H", 0.0, 0.8333, 0.354], ["H", 1.0, 0.3333, 0.354], ["Ga", 0.0007, 0.5005, 0.9987], ["Ga", 0.1722, 0.8352, 0.9999], ["Ga", 0.0032, 0.9969, 0.9992], ["Ga", 0.1714, 0.3326, 0.9995], ["Ga", 0.3336, 0.6698, 0.0012], ["Ga", 0.3423, 0.1635, 0.9999], ["Ga", 0.4997, 0.5014, 0.9994], ["Ga", 0.67, 0.8332, 0.9956], ["Ga", 0.5096, 0.0014, 0.9994], ["Ga", 0.6722, 0.336, 0.0], ["Ga", 0.8338, 0.6655, 0.9972], ["Ga", 0.8383, 0.1657, 0.0089], ["N", 0.1665, 0.6667, 0.0146], ["N", 0.3415, 0.9986, 0.0146], ["N", 0.1723, 0.1656, 0.0131], ["N", 0.3337, 0.5007, 0.0142], ["N", 0.5062, 0.8342, 0.0132], ["N", 0.5036, 0.3351, 0.0135], ["N", 0.6683, 0.6676, 0.0129], ["N", 0.8368, 0.9976, 0.0142], ["N", 0.6717, 0.169, 0.0149], ["N", 0.8358, 0.5021, 0.0141], ["N", 0.0018, 0.8306, 0.0133], ["N", 0.006, 0.3344, 0.0141], ["Ga", 0.1665, 0.667, 0.0573], ["Ga", 0.334, 0.9994, 0.0574], ["Ga", 0.1675, 0.1664, 0.0567], ["Ga", 0.3339, 0.5003, 0.0573], ["Ga", 0.5015, 0.8336, 0.0566], ["Ga", 0.5002, 0.334, 0.0569], ["Ga", 0.6673, 0.667, 0.0562], ["Ga", 0.8333, 0.9965, 0.0578], ["Ga", 0.665, 0.167, 0.0584], ["Ga", 0.8339, 0.5014, 0.0568], ["Ga", 0.9998, 0.8318, 0.0566], ["Ga", 0.0033, 0.3363, 0.058], ["N", 0.0, 0.5, 0.0716], ["N", 0.1667, 0.8333, 0.0716], ["N", 0.0, 0.0, 0.0716], ["N", 0.1667, 0.3333, 0.0716], ["N", 0.3333, 0.6667, 0.0716], ["N", 0.3333, 0.1667, 0.0716], ["N", 0.5, 0.5, 0.0716], ["N", 0.6667, 0.8333, 0.0716], ["N", 0.5, 0.0, 0.0716], ["N", 0.6667, 0.3333, 0.0716], ["N", 0.8333, 0.6667, 0.0716], ["N", 0.8333, 0.1667, 0.0716], ["Ga", 0.0, 0.5, 0.1149], ["Ga", 0.1667, 0.8333, 0.1149], ["Ga", 0.0, 0.0, 0.1149], ["Ga", 0.1667, 0.3333, 0.1149], ["Ga", 0.3333, 0.6667, 0.1149], ["Ga", 0.3333, 0.1667, 0.1149], ["Ga", 0.5, 0.5, 0.1149], ["Ga", 0.6667, 0.8333, 0.1149], ["Ga", 0.5, 0.0, 0.1149], ["Ga", 0.6667, 0.3333, 0.1149], ["Ga", 0.8333, 0.6667, 0.1149], ["Ga", 0.8333, 0.1667, 0.1149], ["N", 0.1667, 0.6667, 0.129], ["N", 0.3333, 1.0, 0.129], ["N", 0.1667, 0.1667, 0.129], ["N", 0.3333, 0.5, 0.129], ["N", 0.5, 0.8333, 0.129], ["N", 0.5, 0.3333, 0.129], ["N", 0.6667, 0.6667, 0.129], ["N", 0.8333, 1.0, 0.129], ["N", 0.6667, 0.1667, 0.129], ["N", 0.8333, 0.5, 0.129], ["N", 0.0, 0.8333, 0.129], ["N", 1.0, 0.3333, 0.129], ["Ga", 0.1667, 0.6667, 0.1723], ["Ga", 0.3333, 1.0, 0.1723], ["Ga", 0.1667, 0.1667, 0.1723], ["Ga", 0.3333, 0.5, 0.1723], ["Ga", 0.5, 0.8333, 0.1723], ["Ga", 0.5, 0.3333, 0.1723], ["Ga", 0.6667, 0.6667, 0.1723], ["Ga", 0.8333, 1.0, 0.1723], ["Ga", 0.6667, 0.1667, 0.1723], ["Ga", 0.8333, 0.5, 0.1723], ["Ga", 0.0, 0.8333, 0.1723], ["Ga", 1.0, 0.3333, 0.1723], ["N", 0.0, 0.5, 0.1864], ["N", 0.1667, 0.8333, 0.1864], ["N", 0.0, 0.0, 0.1864], ["N", 0.1667, 0.3333, 0.1864], ["N", 0.3333, 0.6667, 0.1864], ["N", 0.3333, 0.1667, 0.1864], ["N", 0.5, 0.5, 0.1864], ["N", 0.6667, 0.8333, 0.1864], ["N", 0.5, 0.0, 0.1864], ["N", 0.6667, 0.3333, 0.1864], ["N", 0.8333, 0.6667, 0.1864], ["N", 0.8333, 0.1667, 0.1864], ["Ga", 0.0, 0.5, 0.2297], ["Ga", 0.1667, 0.8333, 0.2297], ["Ga", 0.0, 0.0, 0.2297], ["Ga", 0.1667, 0.3333, 0.2297], ["Ga", 0.3333, 0.6667, 0.2297], ["Ga", 0.3333, 0.1667, 0.2297], ["Ga", 0.5, 0.5, 0.2297], ["Ga", 0.6667, 0.8333, 0.2297], ["Ga", 0.5, 0.0, 0.2297], ["Ga", 0.6667, 0.3333, 0.2297], ["Ga", 0.8333, 0.6667, 0.2297], ["Ga", 0.8333, 0.1667, 0.2297], ["N", 0.1667, 0.6667, 0.2439], ["N", 0.3333, 1.0, 0.2439], ["N", 0.1667, 0.1667, 0.2439], ["N", 0.3333, 0.5, 0.2439], ["N", 0.5, 0.8333, 0.2439], ["N", 0.5, 0.3333, 0.2439], ["N", 0.6667, 0.6667, 0.2439], ["N", 0.8333, 1.0, 0.2439], ["N", 0.6667, 0.1667, 0.2439], ["N", 0.8333, 0.5, 0.2439], ["N", 0.0, 0.8333, 0.2439], ["N", 1.0, 0.3333, 0.2439], ["H", 0.3333, 1.0, 0.2664], ["H", 0.1667, 0.1667, 0.2664], ["H", 0.3333, 0.5, 0.2664], ["H", 0.5, 0.8333, 0.2664], ["H", 0.6667, 0.6667, 0.2664], ["H", 0.6667, 0.1667, 0.2664], ["H", 0.8333, 0.5, 0.2664], ["H", 0.0, 0.8333, 0.2664], ["H", 1.0, 0.3333, 0.2664], ["O", 0.6697, 0.2331, 0.7173], ["O", 0.9933, 0.7711, 0.9016], ["O", 0.9427, 0.9746, 0.7201], ["Zr", 0.8456, 0.3205, 0.6864], ["O", 0.5286, 0.822, 0.8475], ["O", 0.3614, 0.0663, 0.7188], ["O", 0.5784, 0.4041, 0.7109], ["O", 0.0106, 0.9947, 0.9589], ["O", 0.1297, 0.3211, 0.6585], ["O", 0.3535, 0.0633, 0.7887], ["Zr", 0.5203, 0.2453, 0.802], ["Y", 0.5158, 0.7509, 0.7481], ["O", 0.7599, 0.8172, 0.7942], ["O", 0.0966, 0.6263, 0.8649], ["Zr", 0.6444, 0.6019, 0.7886], ["O", 0.139, 0.8049, 0.7859], ["Y", 0.4454, 0.9244, 0.8183], ["Y", 0.153, 0.0367, 0.6919], ["O", 0.4956, 0.0256, 0.6639], ["O", 0.4569, 0.6327, 0.7082], ["O", 0.1586, 0.8587, 0.6621], ["O", 0.3411, 0.179, 0.6622], ["Y", 0.063, 0.1852, 0.7506], ["O", 0.5494, 0.1263, 0.9035], ["Zr", 0.834, 0.0148, 0.6878], ["Zr", 0.9519, 0.1151, 0.8662], ["O", 0.5454, 0.3981, 0.7747], ["O", 0.4545, 0.6061, 0.7862], ["O", 0.8189, 0.6586, 0.9562], ["Zr", 0.3195, 0.5216, 0.9373], ["O", 0.9948, 0.4884, 0.9593], ["O", 0.094, 0.8339, 0.7248], ["Y", 0.9148, 0.8153, 0.7538], ["O", 0.4605, 0.3363, 0.897], ["O", 0.8825, 0.1669, 0.7751], ["Zr", 0.1523, 0.9776, 0.8095], ["O", 0.2073, 0.3181, 0.7859], ["O", 0.4807, 0.3256, 0.8398], ["Zr", 0.713, 0.8475, 0.8361], ["O", 0.835, 0.666, 0.6647], ["Y", 0.8432, 0.8398, 0.9279], ["O", 0.3496, 0.138, 0.9596], ["Zr", 0.4514, 0.1693, 0.8714], ["O", 0.0417, 0.0566, 0.9003], ["Zr", 0.0697, 0.6386, 0.8177], ["O", 0.833, 0.8838, 0.8715], ["Y", 0.4606, 0.8222, 0.6837], ["O", 0.8818, 0.4937, 0.7169], ["O", 0.8018, 0.0598, 0.835], ["Zr", 0.3754, 0.9808, 0.9341], ["O", 0.6804, 0.3176, 0.6612], ["O", 0.693, 0.2721, 0.7786], ["Y", 0.1888, 0.1543, 0.9365], ["O", 0.4804, 0.4975, 0.9582], ["O", 0.684, 0.6044, 0.895], ["Zr", 0.9822, 0.4169, 0.8791], ["O", 0.3211, 0.6659, 0.9605], ["O", 0.2799, 0.0562, 0.9028], ["O", 0.8142, 0.1547, 0.6596], ["O", 0.5699, 0.1474, 0.8355], ["Y", 0.8495, 0.6178, 0.867], ["Y", 0.734, 0.2143, 0.9301], ["Y", 0.867, 0.2757, 0.8114], ["O", 0.3374, 0.497, 0.8469], ["O", 0.1985, 0.8441, 0.9592], ["O", 0.3087, 0.6446, 0.6609], ["O", 0.6586, 0.6192, 0.8362], ["O", 0.1558, 0.5046, 0.9069], ["O", 0.0931, 0.0681, 0.8432], ["O", 0.8879, 0.2116, 0.8979], ["Y", 0.0896, 0.6604, 0.9299], ["O", 0.1868, 0.333, 0.9579], ["Y", 0.2967, 0.4295, 0.6861], ["O", 0.6778, 0.3298, 0.9597], ["Y", 0.6397, 0.4719, 0.9336], ["O", 0.8186, 0.5903, 0.7748], ["O", 0.6683, 0.8365, 0.6638], ["Y", 0.7057, 0.1024, 0.7484], ["O", 0.7023, 0.8562, 0.9564], ["Zr", 0.2611, 0.4863, 0.8059], ["O", 0.8346, 0.4424, 0.9015], ["O", 0.0678, 0.4768, 0.7966], ["Y", 0.0179, 0.6733, 0.6857], ["Y", 0.3225, 0.6784, 0.8727], ["O", 0.0278, 0.3117, 0.8477], ["O", 0.5198, 0.9346, 0.7744], ["Zr", 0.2797, 0.9055, 0.7466], ["Zr", 0.109, 0.9398, 0.8758], ["O", 0.0177, 0.7961, 0.8372], ["O", 0.897, 0.2009, 0.7139], ["O", 0.6548, 0.9297, 0.7172], ["O", 0.982, 0.4862, 0.6614], ["O", 0.3401, 0.7888, 0.7277], ["O", 0.486, 0.4889, 0.6599], ["O", 0.2068, 0.2387, 0.7141], ["O", 0.5458, 0.0274, 0.9589], ["O", 0.8785, 0.4643, 0.8381], ["Zr", 0.504, 0.2037, 0.6872], ["Zr", 0.4998, 0.4967, 0.8686], ["O", 0.2931, 0.9952, 0.8479], ["O", 0.3077, 0.8137, 0.9077], ["O", 0.6839, 0.6793, 0.7425], ["O", 0.4323, 0.5896, 0.8999], ["Zr", 0.7102, 0.4182, 0.743], ["Y", 0.641, 0.6204, 0.6911], ["O", 0.275, 0.7023, 0.8216], ["O", 0.063, 0.0098, 0.7762], ["O", 0.9802, 0.0045, 0.6614]]}, "definitions": "The barrier for holes is the channel's valence edge less the insulator's, and that for electrons is the insulator's conduction edge less the channel's. By our own rule, the glass's valence edge passes over one filled level for every 20 anions, which in oxides usually puts it 0.2 to 0.7 eV under the highest, and with nitrogen can put it further. Its conduction edge passes over up to as many empty levels that are spread over fewer than ten atoms.", "run_times": ["r²SCAN and HSE06 on the channel's crystal (4 atoms): 11 s on 16 vCPUs (Intel Xeon).", "melt, quench and vibrations of the glass with PET-MAD, 6 runs (99 atoms): 1,968 to 2,516 s each on 4 vCPUs (AMD EPYC).", "r²SCAN relaxation of the glass in the DFT code, 6 runs (99 atoms): 97 to 996 s each on 16 vCPUs (AMD EPYC, Intel Xeon).", "levels of the glass in the DFT code, once with HSE06 and twice with dielectric-dependent PBE0, 6 runs (99 atoms): 216 to 471 s each on 16 vCPUs (AMD EPYC, Intel Xeon).", "melt and quench of the insulator on the channel with PET-MAD, 10 runs (276 atoms): 703 to 1,451 s each on 16 vCPUs (AMD EPYC, Intel Xeon).", "r²SCAN relaxation of the stack in the DFT code, 10 runs (366 atoms): 342 to 934 s each on 16 vCPUs (AMD EPYC, Intel Xeon)."]}